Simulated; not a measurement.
{"formula": "CeMgRuRh", "space_group": "Pmmm", "property": "plasma frequency and Fermi velocity", "method": {"name": "r²SCAN", "program": "The DFT code and BoltzTraP2 26.3.1", "known_error": "In our tests on 28 metals, its plasma frequencies missed the measured ones by 13% in the median and were mostly too high, most of all in the magnets Fe and FeSn, at 1.7 and 2.6 times the measured."}, "notes": ["BoltzTraP2 interpolated the bands from 462 irreducible k-points. The sums over the Fermi surface are at 300 K, without spin–orbit coupling. The plasma frequency is Drude's, unscreened. All electrons are taken to have one mean free path λ, which isn't calculated. Correlations that make electrons heavier are left out.", "Where Ce's 4f states lie at the Fermi level, their correlation can make the real velocity and plasma frequency far lower.", "The remaining notes are on the crystal's structure and ground state.", "r²SCAN leaves the 4f electron of trivalent Ce at the Fermi level, which can make an insulator a metal. A partly filled 4f shell has several states in r²SCAN, and a calculation can end in one that is up to 0.1 eV per atom above the lowest."], "structure": {"cell": {"a": 3.5, "b": 4.319, "c": 4.599}, "sites": [["Ce", "1a", 0, 0, 0], ["Mg", "1g", 0, 0.5, 0.5], ["Ru", "1f", 0.5, 0.5, 0], ["Rh", "1d", 0.5, 0, 0.5]], "relaxed_in": "r²SCAN", "starting_structure": "a calculated one from the Alexandria database"}, "values": {"plasma_frequency_eV": 4.8, "rms_fermi_velocity_1e5_m_per_s": 5.75, "resistivity_times_mean_free_path_1e-16_ohm_m2": 12.9, "lowest_plasma_frequency_eV": 4.36, "highest_plasma_frequency_eV": 5.01, "resistivity_times_mean_free_path_along_best_axis_1e-16_ohm_m2": 12.0, "resistivity_times_mean_free_path_along_worst_axis_1e-16_ohm_m2": 14.8}, "ground_state": {"method": "r²SCAN", "program": "dft", "energy_above_hull_meV_per_atom": 35, "magnetic_order": "none"}, "notes_on_the_results": {"notes": ["The plasma frequency is 5.01 eV along c, 5.01 along b and 4.36 along a, with a root mean square of 4.80. On their own k-mesh, these sums have 0.46 states per eV and atom at the Fermi level.", "The resistivity times λ is 12.0 × 10⁻¹⁶ Ω m² along b, 12.2 along c and 14.8 along a, with a harmonic mean of 12.9."]}, "run_times": {"this_property": ["r²SCAN single point with band energies, 3 runs (4 atoms, 630 k-points): from 7 s (bands at 180 k-points) to 10 s (bands at 462 k-points) on 4 vCPUs (AMD EPYC), summing to 24 s.", "BoltzTraP2, band interpolation and Boltzmann transport, 2 runs (4 atoms): 8 s (5 bands, 180 irreducible k-points) and 13 s (6 bands, 462 irreducible k-points) on 4 vCPUs (AMD EPYC).", "Together these used 3.0 vCPU-minutes."]}}